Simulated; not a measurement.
{"material": "amorphous La₀.₆Nb₀.₄O₁.₉ on GaN", "family": "amorphous insulators on GaN and silicon carbide", "design": {"channel": "GaN", "host": "La", "guest": "Nb", "share": 0.4, "nitrogen": 0}, "what": "one periodic stack of amorphous La₀.₆Nb₀.₄O₁.₉ and GaN(0001), with two interfaces", "formula": "Ga120La20Nb14H18N120O74", "method": "Quenched from the melt with the learned potential PET-MAD, and partly relaxed in r²SCAN with the channel's inner planes held. The barriers use this stack's line-up, HSE06 edges for the channel, and dielectric-dependent PBE0 edges for the vibrating glass. The channel is two mirrored halves, whose backs are capped with hydrogen and face each other across a gap.", "check_against_measurements": {"summary": "Barriers for holes were compared with 18 photoemission values from three groups, mostly of simple oxides on GaN. A change of insulator within one group's values was 0.63 eV off, against 1.03 eV for predicting no change, but among the metal oxides alone it was hardly better than predicting no change. Barriers for electrons failed the same check (1.6 eV off, no better than no change), and oxynitrides, the interface's own dipole and the other properties are unchecked.", "properties": {"barrier for holes": {"bar": "missed, with an error in a change of 0.63 eV, where 0.5 was allowed and predicting no change gives 1.03", "least_change_taken_as_resolved": "0.65 eV"}}, "failed": {"barrier for electrons": "an error in a change of 1.63 eV, against a bar of 0.50 and 1.60 for predicting no change"}}, "known_limit": "Against 12 measured cases on GaN and SiC, ten of this method's conduction edges were within about 0.8 eV, as often high as low. MgO's was about 3 eV too low, and that of an oxide of Al and Ti 1.5 eV too high. So a change in the barrier for electrons between insulators was no better than predicting none.", "caveats": ["By our own rule, a cell is partly crystallised if its cations' strongest Bragg peak is over half a perfect crystal's. Glassy ones have 0.15 to 0.4 of it, and some lie between.", "The hybrid's gaps of these glasses can miss those of real films by about 2 eV either way. Silica's is 9.9 eV against a measured 8.9 (Afanas'ev and Stesmans, 2000), and MgO's barriers on GaN are 2.3 eV for holes and 0.1 for electrons, against a measured 1.2 and 2.8 (Supardan and colleagues, 2019)."], "against_photoemission": "This very pair wasn't compared. In the check's La₂O₃ on GaN, the barrier for holes is 0.97 eV below one group's measured value. This design may miss by another amount.", "quench_ps": 13.8, "partly_crystallised": false, "strongest_bragg_peak_of_the_cations": 0.281, "barriers_ev": {"electrons": 1.497, "holes": 0.735}, "r2scan_gap_at_one_k_point_ev": 2.117, "largest_force_left_ev_angstrom": 0.089, "structure_from_learned_potential": {"lattice_angstrom": [[9.567, 5.524, 0.0], [-9.567, 5.524, 0.0], [0.0, 0.0, 46.269]], "sites_fractional": [["Ga", 0.9956, 0.4965, 0.6063], ["Ga", 0.172, 0.8259, 0.6056], ["Ga", 0.9972, 0.9989, 0.6045], ["Ga", 0.1653, 0.33, 0.6051], ["Ga", 0.3314, 0.6594, 0.6037], ["Ga", 0.3246, 0.1568, 0.6083], ["Ga", 0.5015, 0.4999, 0.6017], ["Ga", 0.6601, 0.8323, 0.6058], ["Ga", 0.4978, 0.0029, 0.6078], ["Ga", 0.6638, 0.3331, 0.6067], ["Ga", 0.8312, 0.6663, 0.6062], ["Ga", 0.8327, 0.1717, 0.6047], ["N", 0.1632, 0.657, 0.5916], ["N", 0.3316, 0.9973, 0.5921], ["N", 0.1637, 0.1634, 0.5924], ["N", 0.3314, 0.4936, 0.5905], ["N", 0.4958, 0.834, 0.5928], ["N", 0.494, 0.3262, 0.5931], ["N", 0.6685, 0.6715, 0.5916], ["N", 0.8295, 0.0003, 0.5928], ["N", 0.6652, 0.1677, 0.5928], ["N", 0.8298, 0.4999, 0.5925], ["N", 0.002, 0.832, 0.5939], ["N", 0.0007, 0.3328, 0.5922], ["Ga", 0.1658, 0.6652, 0.5497], ["Ga", 0.3335, 0.0, 0.5504], ["Ga", 0.1674, 0.1666, 0.5501], ["Ga", 0.3326, 0.4991, 0.549], ["Ga", 0.4996, 0.8343, 0.5503], ["Ga", 0.4989, 0.3308, 0.5504], ["Ga", 0.6678, 0.6682, 0.5495], ["Ga", 0.8327, 0.0001, 0.55], ["Ga", 0.6658, 0.1665, 0.5503], ["Ga", 0.8327, 0.4998, 0.5503], ["Ga", 0.0006, 0.8329, 0.5505], ["Ga", 0.0005, 0.3337, 0.5499], ["N", 0.0, 0.5, 0.5364], ["N", 0.1667, 0.8333, 0.5364], ["N", 0.0, 0.0, 0.5364], ["N", 0.1667, 0.3333, 0.5364], ["N", 0.3333, 0.6667, 0.5364], ["N", 0.3333, 0.1667, 0.5364], ["N", 0.5, 0.5, 0.5364], ["N", 0.6667, 0.8333, 0.5364], ["N", 0.5, 0.0, 0.5364], ["N", 0.6667, 0.3333, 0.5364], ["N", 0.8333, 0.6667, 0.5364], ["N", 0.8333, 0.1667, 0.5364], ["Ga", 0.0, 0.5, 0.4941], ["Ga", 0.1667, 0.8333, 0.4941], ["Ga", 0.0, 0.0, 0.4941], ["Ga", 0.1667, 0.3333, 0.4941], ["Ga", 0.3333, 0.6667, 0.4941], ["Ga", 0.3333, 0.1667, 0.4941], ["Ga", 0.5, 0.5, 0.4941], ["Ga", 0.6667, 0.8333, 0.4941], ["Ga", 0.5, 0.0, 0.4941], ["Ga", 0.6667, 0.3333, 0.4941], ["Ga", 0.8333, 0.6667, 0.4941], ["Ga", 0.8333, 0.1667, 0.4941], ["N", 0.1667, 0.6667, 0.4803], ["N", 0.3333, 1.0, 0.4803], ["N", 0.1667, 0.1667, 0.4803], ["N", 0.3333, 0.5, 0.4803], ["N", 0.5, 0.8333, 0.4803], ["N", 0.5, 0.3333, 0.4803], ["N", 0.6667, 0.6667, 0.4803], ["N", 0.8333, 1.0, 0.4803], ["N", 0.6667, 0.1667, 0.4803], ["N", 0.8333, 0.5, 0.4803], ["N", 0.0, 0.8333, 0.4803], ["N", 1.0, 0.3333, 0.4803], ["Ga", 0.1667, 0.6667, 0.438], ["Ga", 0.3333, 1.0, 0.438], ["Ga", 0.1667, 0.1667, 0.438], ["Ga", 0.3333, 0.5, 0.438], ["Ga", 0.5, 0.8333, 0.438], ["Ga", 0.5, 0.3333, 0.438], ["Ga", 0.6667, 0.6667, 0.438], ["Ga", 0.8333, 1.0, 0.438], ["Ga", 0.6667, 0.1667, 0.438], ["Ga", 0.8333, 0.5, 0.438], ["Ga", 0.0, 0.8333, 0.438], ["Ga", 1.0, 0.3333, 0.438], ["N", 0.0, 0.5, 0.4242], ["N", 0.1667, 0.8333, 0.4242], ["N", 0.0, 0.0, 0.4242], ["N", 0.1667, 0.3333, 0.4242], ["N", 0.3333, 0.6667, 0.4242], ["N", 0.3333, 0.1667, 0.4242], ["N", 0.5, 0.5, 0.4242], ["N", 0.6667, 0.8333, 0.4242], ["N", 0.5, 0.0, 0.4242], ["N", 0.6667, 0.3333, 0.4242], ["N", 0.8333, 0.6667, 0.4242], ["N", 0.8333, 0.1667, 0.4242], ["Ga", 0.0, 0.5, 0.3819], ["Ga", 0.1667, 0.8333, 0.3819], ["Ga", 0.0, 0.0, 0.3819], ["Ga", 0.1667, 0.3333, 0.3819], ["Ga", 0.3333, 0.6667, 0.3819], ["Ga", 0.3333, 0.1667, 0.3819], ["Ga", 0.5, 0.5, 0.3819], ["Ga", 0.6667, 0.8333, 0.3819], ["Ga", 0.5, 0.0, 0.3819], ["Ga", 0.6667, 0.3333, 0.3819], ["Ga", 0.8333, 0.6667, 0.3819], ["Ga", 0.8333, 0.1667, 0.3819], ["N", 0.1667, 0.6667, 0.368], ["N", 0.3333, 1.0, 0.368], ["N", 0.1667, 0.1667, 0.368], ["N", 0.3333, 0.5, 0.368], ["N", 0.5, 0.8333, 0.368], ["N", 0.5, 0.3333, 0.368], ["N", 0.6667, 0.6667, 0.368], ["N", 0.8333, 1.0, 0.368], ["N", 0.6667, 0.1667, 0.368], ["N", 0.8333, 0.5, 0.368], ["N", 0.0, 0.8333, 0.368], ["N", 1.0, 0.3333, 0.368], ["H", 0.3333, 1.0, 0.346], ["H", 0.1667, 0.1667, 0.346], ["H", 0.3333, 0.5, 0.346], ["H", 0.5, 0.8333, 0.346], ["H", 0.6667, 0.6667, 0.346], ["H", 0.6667, 0.1667, 0.346], ["H", 0.8333, 0.5, 0.346], ["H", 0.0, 0.8333, 0.346], ["H", 1.0, 0.3333, 0.346], ["Ga", 0.0011, 0.5048, 0.0026], ["Ga", 0.1646, 0.8364, 0.0007], ["Ga", 0.9987, 0.0019, 0.9981], ["Ga", 0.1678, 0.3348, 0.9995], ["Ga", 0.335, 0.6711, 0.0035], ["Ga", 0.3285, 0.1663, 0.9985], ["Ga", 0.5047, 0.4963, 0.0008], ["Ga", 0.6665, 0.8336, 0.0002], ["Ga", 0.4992, 0.0017, 0.9989], ["Ga", 0.6668, 0.3314, 0.9984], ["Ga", 0.8321, 0.6671, 0.9987], ["Ga", 0.8326, 0.1645, 0.002], ["N", 0.1678, 0.6708, 0.0154], ["N", 0.3311, 0.0018, 0.0135], ["N", 0.1634, 0.1666, 0.0135], ["N", 0.3368, 0.5018, 0.0131], ["N", 0.5027, 0.8371, 0.0141], ["N", 0.4989, 0.3274, 0.0135], ["N", 0.6666, 0.6674, 0.0137], ["N", 0.8335, 0.998, 0.0143], ["N", 0.6669, 0.1678, 0.0137], ["N", 0.8308, 0.5003, 0.0136], ["N", 0.9964, 0.8347, 0.0127], ["N", 0.0013, 0.3358, 0.0136], ["Ga", 0.1667, 0.6677, 0.0571], ["Ga", 0.3333, 0.0007, 0.0557], ["Ga", 0.1662, 0.1661, 0.0557], ["Ga", 0.3339, 0.4995, 0.0561], ["Ga", 0.5015, 0.835, 0.0564], ["Ga", 0.4998, 0.3316, 0.0558], ["Ga", 0.6671, 0.6671, 0.056], ["Ga", 0.834, 0.9994, 0.0563], ["Ga", 0.6663, 0.1671, 0.0559], ["Ga", 0.832, 0.4998, 0.056], ["Ga", 0.9992, 0.8337, 0.0556], ["Ga", 0.0006, 0.3335, 0.0562], ["N", 0.0, 0.5, 0.07], ["N", 0.1667, 0.8333, 0.07], ["N", 0.0, 0.0, 0.07], ["N", 0.1667, 0.3333, 0.07], ["N", 0.3333, 0.6667, 0.07], ["N", 0.3333, 0.1667, 0.07], ["N", 0.5, 0.5, 0.07], ["N", 0.6667, 0.8333, 0.07], ["N", 0.5, 0.0, 0.07], ["N", 0.6667, 0.3333, 0.07], ["N", 0.8333, 0.6667, 0.07], ["N", 0.8333, 0.1667, 0.07], ["Ga", 0.0, 0.5, 0.1123], ["Ga", 0.1667, 0.8333, 0.1123], ["Ga", 0.0, 0.0, 0.1123], ["Ga", 0.1667, 0.3333, 0.1123], ["Ga", 0.3333, 0.6667, 0.1123], ["Ga", 0.3333, 0.1667, 0.1123], ["Ga", 0.5, 0.5, 0.1123], ["Ga", 0.6667, 0.8333, 0.1123], ["Ga", 0.5, 0.0, 0.1123], ["Ga", 0.6667, 0.3333, 0.1123], ["Ga", 0.8333, 0.6667, 0.1123], ["Ga", 0.8333, 0.1667, 0.1123], ["N", 0.1667, 0.6667, 0.1261], ["N", 0.3333, 1.0, 0.1261], ["N", 0.1667, 0.1667, 0.1261], ["N", 0.3333, 0.5, 0.1261], ["N", 0.5, 0.8333, 0.1261], ["N", 0.5, 0.3333, 0.1261], ["N", 0.6667, 0.6667, 0.1261], ["N", 0.8333, 1.0, 0.1261], ["N", 0.6667, 0.1667, 0.1261], ["N", 0.8333, 0.5, 0.1261], ["N", 0.0, 0.8333, 0.1261], ["N", 1.0, 0.3333, 0.1261], ["Ga", 0.1667, 0.6667, 0.1684], ["Ga", 0.3333, 1.0, 0.1684], ["Ga", 0.1667, 0.1667, 0.1684], ["Ga", 0.3333, 0.5, 0.1684], ["Ga", 0.5, 0.8333, 0.1684], ["Ga", 0.5, 0.3333, 0.1684], ["Ga", 0.6667, 0.6667, 0.1684], ["Ga", 0.8333, 1.0, 0.1684], ["Ga", 0.6667, 0.1667, 0.1684], ["Ga", 0.8333, 0.5, 0.1684], ["Ga", 0.0, 0.8333, 0.1684], ["Ga", 1.0, 0.3333, 0.1684], ["N", 0.0, 0.5, 0.1822], ["N", 0.1667, 0.8333, 0.1822], ["N", 0.0, 0.0, 0.1822], ["N", 0.1667, 0.3333, 0.1822], ["N", 0.3333, 0.6667, 0.1822], ["N", 0.3333, 0.1667, 0.1822], ["N", 0.5, 0.5, 0.1822], ["N", 0.6667, 0.8333, 0.1822], ["N", 0.5, 0.0, 0.1822], ["N", 0.6667, 0.3333, 0.1822], ["N", 0.8333, 0.6667, 0.1822], ["N", 0.8333, 0.1667, 0.1822], ["Ga", 0.0, 0.5, 0.2245], ["Ga", 0.1667, 0.8333, 0.2245], ["Ga", 0.0, 0.0, 0.2245], ["Ga", 0.1667, 0.3333, 0.2245], ["Ga", 0.3333, 0.6667, 0.2245], ["Ga", 0.3333, 0.1667, 0.2245], ["Ga", 0.5, 0.5, 0.2245], ["Ga", 0.6667, 0.8333, 0.2245], ["Ga", 0.5, 0.0, 0.2245], ["Ga", 0.6667, 0.3333, 0.2245], ["Ga", 0.8333, 0.6667, 0.2245], ["Ga", 0.8333, 0.1667, 0.2245], ["N", 0.1667, 0.6667, 0.2384], ["N", 0.3333, 1.0, 0.2384], ["N", 0.1667, 0.1667, 0.2384], ["N", 0.3333, 0.5, 0.2384], ["N", 0.5, 0.8333, 0.2384], ["N", 0.5, 0.3333, 0.2384], ["N", 0.6667, 0.6667, 0.2384], ["N", 0.8333, 1.0, 0.2384], ["N", 0.6667, 0.1667, 0.2384], ["N", 0.8333, 0.5, 0.2384], ["N", 0.0, 0.8333, 0.2384], ["N", 1.0, 0.3333, 0.2384], ["H", 0.3333, 1.0, 0.2604], ["H", 0.1667, 0.1667, 0.2604], ["H", 0.3333, 0.5, 0.2604], ["H", 0.5, 0.8333, 0.2604], ["H", 0.6667, 0.6667, 0.2604], ["H", 0.6667, 0.1667, 0.2604], ["H", 0.8333, 0.5, 0.2604], ["H", 0.0, 0.8333, 0.2604], ["H", 1.0, 0.3333, 0.2604], ["O", 0.2966, 0.1643, 0.9586], ["O", 0.5934, 0.6714, 0.8161], ["O", 0.2633, 0.2087, 0.8141], ["La", 0.5034, 0.0379, 0.8198], ["Nb", 0.8259, 0.0151, 0.6622], ["Nb", 0.9168, 0.5673, 0.7294], ["O", 0.7587, 0.4942, 0.7504], ["O", 0.5594, 0.331, 0.8333], ["La", 0.0372, 0.7481, 0.8164], ["La", 0.7559, 0.4196, 0.8649], ["Nb", 0.8184, 0.3549, 0.6735], ["O", 0.9708, 0.996, 0.6457], ["O", 0.3264, 0.6846, 0.9624], ["O", 0.9884, 0.1711, 0.9152], ["O", 0.945, 0.7279, 0.7089], ["O", 0.2703, 0.3405, 0.9063], ["O", 0.609, 0.5767, 0.9083], ["O", 0.3133, 0.5589, 0.6962], ["O", 0.8349, 0.1494, 0.9624], ["Nb", 0.056, 0.0808, 0.8215], ["La", 0.6617, 0.5066, 0.7943], ["O", 0.8646, 0.476, 0.8127], ["O", 0.6494, 0.6749, 0.6962], ["La", 0.3687, 0.2778, 0.8641], ["La", 0.3215, 0.8316, 0.7523], ["La", 0.4046, 0.8224, 0.6751], ["O", 0.9507, 0.4575, 0.6448], ["O", 0.1853, 0.3403, 0.9596], ["O", 0.5126, 0.8925, 0.7214], ["O", 0.2411, 0.8152, 0.909], ["O", 0.5264, 0.4823, 0.9614], ["O", 0.3829, 0.4977, 0.8547], ["La", 0.0024, 0.8369, 0.893], ["Nb", 0.6901, 0.5022, 0.9349], ["La", 0.8951, 0.3387, 0.9309], ["O", 0.0598, 0.6793, 0.7553], ["O", 0.0788, 0.1842, 0.8561], ["O", 0.2254, 0.6795, 0.8565], ["Nb", 0.3406, 0.4752, 0.6645], ["La", 0.6254, 0.7023, 0.8667], ["O", 0.4898, 0.0112, 0.9605], ["O", 0.6791, 0.8475, 0.9595], ["O", 0.1465, 0.8171, 0.9606], ["O", 0.7406, 0.4637, 0.6934], ["O", 0.833, 0.9393, 0.8266], ["Nb", 0.6615, 0.5574, 0.672], ["O", 0.4574, 0.7368, 0.8996], ["O", 0.7118, 0.0609, 0.9122], ["O", 0.8243, 0.8969, 0.9003], ["Nb", 0.3039, 0.1689, 0.7739], ["O", 0.4231, 0.0077, 0.87], ["O", 0.9944, 0.186, 0.8019], ["O", 0.8467, 0.0148, 0.7007], ["O", 0.8623, 0.75, 0.7899], ["O", 0.1837, 0.7926, 0.6442], ["O", 0.2932, 0.9376, 0.6981], ["La", 0.9721, 0.8929, 0.7482], ["O", 0.1858, 0.337, 0.6458], ["O", 0.5128, 0.8473, 0.847], ["O", 0.6601, 0.339, 0.6472], ["O", 0.8111, 0.6513, 0.9586], ["Nb", 0.912, 0.3304, 0.8042], ["O", 0.8456, 0.5261, 0.9121], ["O", 0.1942, 0.0726, 0.906], ["La", 0.3985, 0.5454, 0.9334], ["O", 0.0197, 0.5313, 0.9626], ["O", 0.5192, 0.5281, 0.6415], ["O", 0.9915, 0.0187, 0.9568], ["Nb", 0.8049, 0.9945, 0.9361], ["Nb", 0.1794, 0.6826, 0.9423], ["O", 0.3512, 0.6327, 0.6426], ["O", 0.4275, 0.3625, 0.7666], ["O", 0.6824, 0.3429, 0.9574], ["O", 0.0993, 0.4513, 0.8181], ["La", 0.3445, 0.6375, 0.8122], ["O", 0.8403, 0.1806, 0.6466], ["O", 0.2951, 0.8261, 0.8028], ["O", 0.3377, 0.637, 0.763], ["O", 0.663, 0.8653, 0.6469], ["O", 0.4478, 0.4036, 0.6872], ["O", 0.8124, 0.6686, 0.6465], ["O", 0.7595, 0.1931, 0.8272], ["La", 0.097, 0.8878, 0.6713], ["O", 0.4962, 0.0175, 0.6472], ["O", 0.2916, 0.1182, 0.6473], ["O", 0.6437, 0.6987, 0.7619], ["La", 0.1497, 0.4287, 0.8708], ["O", 0.1132, 0.9871, 0.7892], ["Nb", 0.1573, 0.1836, 0.9327], ["La", 0.4566, 0.5568, 0.7355], ["La", 0.8269, 0.0908, 0.8681], ["O", 0.1457, 0.5341, 0.9152], ["O", 0.4201, 0.0915, 0.7738], ["La", 0.4293, 0.0965, 0.9261], ["O", 0.9511, 0.4446, 0.7051], ["O", 0.2041, 0.1102, 0.7397], ["O", 0.8577, 0.2939, 0.7665], ["O", 0.8346, 0.9728, 0.763], ["O", 0.6995, 0.1861, 0.6933], ["O", 0.5635, 0.3148, 0.9001], ["O", 0.0764, 0.9341, 0.8472], ["La", 0.4591, 0.1695, 0.6804], ["La", 0.721, 0.0711, 0.7386], ["O", 0.9029, 0.3254, 0.8785], ["Nb", 0.7105, 0.8387, 0.7924], ["Nb", 0.373, 0.8163, 0.8775], ["O", 0.592, 0.9169, 0.7869], ["O", 0.845, 0.6655, 0.8585]]}, "structure_after_r2scan": {"lattice_angstrom": [[9.567, 5.524, 0.0], [-9.567, 5.524, 0.0], [0.0, 0.0, 46.269]], "sites_fractional": [["Ga", 0.999, 0.4982, 0.6067], ["Ga", 0.1747, 0.8281, 0.6064], ["Ga", 0.9999, 0.0002, 0.6048], ["Ga", 0.1687, 0.3318, 0.6061], ["Ga", 0.3345, 0.6611, 0.6045], ["Ga", 0.3284, 0.1595, 0.6089], ["Ga", 0.5045, 0.5022, 0.6022], ["Ga", 0.663, 0.8339, 0.6064], ["Ga", 0.5007, 0.0045, 0.6084], ["Ga", 0.6677, 0.3354, 0.6076], ["Ga", 0.8344, 0.6682, 0.6064], ["Ga", 0.8356, 0.1729, 0.6054], ["N", 0.1666, 0.6594, 0.592], ["N", 0.3346, 0.9993, 0.5924], ["N", 0.1666, 0.1652, 0.5927], ["N", 0.334, 0.4953, 0.5908], ["N", 0.4986, 0.8354, 0.593], ["N", 0.4979, 0.3287, 0.5934], ["N", 0.6713, 0.6734, 0.5915], ["N", 0.8322, 0.0017, 0.5928], ["N", 0.6683, 0.1698, 0.5931], ["N", 0.833, 0.5014, 0.5926], ["N", 0.0049, 0.8338, 0.5937], ["N", 0.0039, 0.3341, 0.5924], ["Ga", 0.1662, 0.6655, 0.5501], ["Ga", 0.3339, 0.0003, 0.5508], ["Ga", 0.1677, 0.167, 0.5505], ["Ga", 0.3327, 0.4991, 0.5493], ["Ga", 0.4999, 0.8345, 0.5506], ["Ga", 0.4994, 0.3311, 0.5508], ["Ga", 0.6682, 0.6686, 0.5497], ["Ga", 0.8329, 0.0003, 0.5503], ["Ga", 0.6662, 0.1669, 0.5507], ["Ga", 0.833, 0.4999, 0.5506], ["Ga", 0.001, 0.8331, 0.5507], ["Ga", 0.001, 0.3338, 0.5503], ["N", 0.0, 0.5, 0.5364], ["N", 0.1667, 0.8333, 0.5364], ["N", 0.0, 0.0, 0.5364], ["N", 0.1667, 0.3333, 0.5364], ["N", 0.3333, 0.6667, 0.5364], ["N", 0.3333, 0.1667, 0.5364], ["N", 0.5, 0.5, 0.5364], ["N", 0.6667, 0.8333, 0.5364], ["N", 0.5, 0.0, 0.5364], ["N", 0.6667, 0.3333, 0.5364], ["N", 0.8333, 0.6667, 0.5364], ["N", 0.8333, 0.1667, 0.5364], ["Ga", 0.0, 0.5, 0.4941], ["Ga", 0.1667, 0.8333, 0.4941], ["Ga", 0.0, 0.0, 0.4941], ["Ga", 0.1667, 0.3333, 0.4941], ["Ga", 0.3333, 0.6667, 0.4941], ["Ga", 0.3333, 0.1667, 0.4941], ["Ga", 0.5, 0.5, 0.4941], ["Ga", 0.6667, 0.8333, 0.4941], ["Ga", 0.5, 0.0, 0.4941], ["Ga", 0.6667, 0.3333, 0.4941], ["Ga", 0.8333, 0.6667, 0.4941], ["Ga", 0.8333, 0.1667, 0.4941], ["N", 0.1667, 0.6667, 0.4803], ["N", 0.3333, 1.0, 0.4803], ["N", 0.1667, 0.1667, 0.4803], ["N", 0.3333, 0.5, 0.4803], ["N", 0.5, 0.8333, 0.4803], ["N", 0.5, 0.3333, 0.4803], ["N", 0.6667, 0.6667, 0.4803], ["N", 0.8333, 1.0, 0.4803], ["N", 0.6667, 0.1667, 0.4803], ["N", 0.8333, 0.5, 0.4803], ["N", 0.0, 0.8333, 0.4803], ["N", 1.0, 0.3333, 0.4803], ["Ga", 0.1667, 0.6667, 0.438], ["Ga", 0.3333, 1.0, 0.438], ["Ga", 0.1667, 0.1667, 0.438], ["Ga", 0.3333, 0.5, 0.438], ["Ga", 0.5, 0.8333, 0.438], ["Ga", 0.5, 0.3333, 0.438], ["Ga", 0.6667, 0.6667, 0.438], ["Ga", 0.8333, 1.0, 0.438], ["Ga", 0.6667, 0.1667, 0.438], ["Ga", 0.8333, 0.5, 0.438], ["Ga", 0.0, 0.8333, 0.438], ["Ga", 1.0, 0.3333, 0.438], ["N", 0.0, 0.5, 0.4242], ["N", 0.1667, 0.8333, 0.4242], ["N", 0.0, 0.0, 0.4242], ["N", 0.1667, 0.3333, 0.4242], ["N", 0.3333, 0.6667, 0.4242], ["N", 0.3333, 0.1667, 0.4242], ["N", 0.5, 0.5, 0.4242], ["N", 0.6667, 0.8333, 0.4242], ["N", 0.5, 0.0, 0.4242], ["N", 0.6667, 0.3333, 0.4242], ["N", 0.8333, 0.6667, 0.4242], ["N", 0.8333, 0.1667, 0.4242], ["Ga", 0.0, 0.5, 0.3819], ["Ga", 0.1667, 0.8333, 0.3819], ["Ga", 0.0, 0.0, 0.3819], ["Ga", 0.1667, 0.3333, 0.3819], ["Ga", 0.3333, 0.6667, 0.3819], ["Ga", 0.3333, 0.1667, 0.3819], ["Ga", 0.5, 0.5, 0.3819], ["Ga", 0.6667, 0.8333, 0.3819], ["Ga", 0.5, 0.0, 0.3819], ["Ga", 0.6667, 0.3333, 0.3819], ["Ga", 0.8333, 0.6667, 0.3819], ["Ga", 0.8333, 0.1667, 0.3819], ["N", 0.1667, 0.6667, 0.368], ["N", 0.3333, 1.0, 0.368], ["N", 0.1667, 0.1667, 0.368], ["N", 0.3333, 0.5, 0.368], ["N", 0.5, 0.8333, 0.368], ["N", 0.5, 0.3333, 0.368], ["N", 0.6667, 0.6667, 0.368], ["N", 0.8333, 1.0, 0.368], ["N", 0.6667, 0.1667, 0.368], ["N", 0.8333, 0.5, 0.368], ["N", 0.0, 0.8333, 0.368], ["N", 1.0, 0.3333, 0.368], ["H", 0.3333, 1.0, 0.346], ["H", 0.1667, 0.1667, 0.346], ["H", 0.3333, 0.5, 0.346], ["H", 0.5, 0.8333, 0.346], ["H", 0.6667, 0.6667, 0.346], ["H", 0.6667, 0.1667, 0.346], ["H", 0.8333, 0.5, 0.346], ["H", 0.0, 0.8333, 0.346], ["H", 1.0, 0.3333, 0.346], ["Ga", 0.0015, 0.5052, 0.0025], ["Ga", 0.1649, 0.8362, 0.0007], ["Ga", 0.9985, 0.0019, 0.9982], ["Ga", 0.168, 0.3346, 0.9996], ["Ga", 0.3355, 0.6711, 0.0035], ["Ga", 0.3288, 0.1666, 0.999], ["Ga", 0.5052, 0.4965, 0.0006], ["Ga", 0.6674, 0.8343, 0.0001], ["Ga", 0.499, 0.0013, 0.999], ["Ga", 0.6674, 0.3317, 0.9985], ["Ga", 0.8317, 0.6665, 0.9985], ["Ga", 0.8325, 0.1644, 0.0019], ["N", 0.1684, 0.6709, 0.0155], ["N", 0.3312, 0.0018, 0.0137], ["N", 0.1634, 0.1664, 0.0138], ["N", 0.3373, 0.5017, 0.0133], ["N", 0.5033, 0.8371, 0.0142], ["N", 0.4996, 0.328, 0.0137], ["N", 0.667, 0.6677, 0.0137], ["N", 0.8338, 0.9984, 0.0145], ["N", 0.6669, 0.1675, 0.0139], ["N", 0.8314, 0.5006, 0.0138], ["N", 0.9964, 0.8345, 0.0128], ["N", 0.0015, 0.3359, 0.0137], ["Ga", 0.1668, 0.6677, 0.057], ["Ga", 0.3333, 0.0007, 0.0556], ["Ga", 0.166, 0.166, 0.0557], ["Ga", 0.334, 0.4996, 0.0559], ["Ga", 0.5016, 0.8351, 0.0562], ["Ga", 0.4999, 0.3317, 0.0557], ["Ga", 0.6671, 0.6671, 0.0558], ["Ga", 0.8339, 0.9994, 0.0561], ["Ga", 0.6662, 0.1671, 0.0558], ["Ga", 0.8321, 0.4999, 0.0558], ["Ga", 0.9989, 0.8337, 0.0554], ["Ga", 0.0005, 0.3335, 0.056], ["N", 0.0, 0.5, 0.07], ["N", 0.1667, 0.8333, 0.07], ["N", 0.0, 0.0, 0.07], ["N", 0.1667, 0.3333, 0.07], ["N", 0.3333, 0.6667, 0.07], ["N", 0.3333, 0.1667, 0.07], ["N", 0.5, 0.5, 0.07], ["N", 0.6667, 0.8333, 0.07], ["N", 0.5, 0.0, 0.07], ["N", 0.6667, 0.3333, 0.07], ["N", 0.8333, 0.6667, 0.07], ["N", 0.8333, 0.1667, 0.07], ["Ga", 0.0, 0.5, 0.1123], ["Ga", 0.1667, 0.8333, 0.1123], ["Ga", 0.0, 0.0, 0.1123], ["Ga", 0.1667, 0.3333, 0.1123], ["Ga", 0.3333, 0.6667, 0.1123], ["Ga", 0.3333, 0.1667, 0.1123], ["Ga", 0.5, 0.5, 0.1123], ["Ga", 0.6667, 0.8333, 0.1123], ["Ga", 0.5, 0.0, 0.1123], ["Ga", 0.6667, 0.3333, 0.1123], ["Ga", 0.8333, 0.6667, 0.1123], ["Ga", 0.8333, 0.1667, 0.1123], ["N", 0.1667, 0.6667, 0.1261], ["N", 0.3333, 1.0, 0.1261], ["N", 0.1667, 0.1667, 0.1261], ["N", 0.3333, 0.5, 0.1261], ["N", 0.5, 0.8333, 0.1261], ["N", 0.5, 0.3333, 0.1261], ["N", 0.6667, 0.6667, 0.1261], ["N", 0.8333, 1.0, 0.1261], ["N", 0.6667, 0.1667, 0.1261], ["N", 0.8333, 0.5, 0.1261], ["N", 0.0, 0.8333, 0.1261], ["N", 1.0, 0.3333, 0.1261], ["Ga", 0.1667, 0.6667, 0.1684], ["Ga", 0.3333, 1.0, 0.1684], ["Ga", 0.1667, 0.1667, 0.1684], ["Ga", 0.3333, 0.5, 0.1684], ["Ga", 0.5, 0.8333, 0.1684], ["Ga", 0.5, 0.3333, 0.1684], ["Ga", 0.6667, 0.6667, 0.1684], ["Ga", 0.8333, 1.0, 0.1684], ["Ga", 0.6667, 0.1667, 0.1684], ["Ga", 0.8333, 0.5, 0.1684], ["Ga", 0.0, 0.8333, 0.1684], ["Ga", 1.0, 0.3333, 0.1684], ["N", 0.0, 0.5, 0.1822], ["N", 0.1667, 0.8333, 0.1822], ["N", 0.0, 0.0, 0.1822], ["N", 0.1667, 0.3333, 0.1822], ["N", 0.3333, 0.6667, 0.1822], ["N", 0.3333, 0.1667, 0.1822], ["N", 0.5, 0.5, 0.1822], ["N", 0.6667, 0.8333, 0.1822], ["N", 0.5, 0.0, 0.1822], ["N", 0.6667, 0.3333, 0.1822], ["N", 0.8333, 0.6667, 0.1822], ["N", 0.8333, 0.1667, 0.1822], ["Ga", 0.0, 0.5, 0.2245], ["Ga", 0.1667, 0.8333, 0.2245], ["Ga", 0.0, 0.0, 0.2245], ["Ga", 0.1667, 0.3333, 0.2245], ["Ga", 0.3333, 0.6667, 0.2245], ["Ga", 0.3333, 0.1667, 0.2245], ["Ga", 0.5, 0.5, 0.2245], ["Ga", 0.6667, 0.8333, 0.2245], ["Ga", 0.5, 0.0, 0.2245], ["Ga", 0.6667, 0.3333, 0.2245], ["Ga", 0.8333, 0.6667, 0.2245], ["Ga", 0.8333, 0.1667, 0.2245], ["N", 0.1667, 0.6667, 0.2384], ["N", 0.3333, 1.0, 0.2384], ["N", 0.1667, 0.1667, 0.2384], ["N", 0.3333, 0.5, 0.2384], ["N", 0.5, 0.8333, 0.2384], ["N", 0.5, 0.3333, 0.2384], ["N", 0.6667, 0.6667, 0.2384], ["N", 0.8333, 1.0, 0.2384], ["N", 0.6667, 0.1667, 0.2384], ["N", 0.8333, 0.5, 0.2384], ["N", 0.0, 0.8333, 0.2384], ["N", 1.0, 0.3333, 0.2384], ["H", 0.3333, 1.0, 0.2604], ["H", 0.1667, 0.1667, 0.2604], ["H", 0.3333, 0.5, 0.2604], ["H", 0.5, 0.8333, 0.2604], ["H", 0.6667, 0.6667, 0.2604], ["H", 0.6667, 0.1667, 0.2604], ["H", 0.8333, 0.5, 0.2604], ["H", 0.0, 0.8333, 0.2604], ["H", 1.0, 0.3333, 0.2604], ["O", 0.2991, 0.1638, 0.9594], ["O", 0.5938, 0.672, 0.8147], ["O", 0.2669, 0.2189, 0.8144], ["La", 0.5107, 0.0427, 0.8208], ["Nb", 0.8319, 0.0172, 0.6627], ["Nb", 0.9261, 0.5779, 0.7291], ["O", 0.7711, 0.5011, 0.7508], ["O", 0.5674, 0.3446, 0.8344], ["La", 0.0464, 0.7433, 0.8168], ["La", 0.7631, 0.4212, 0.8652], ["Nb", 0.8312, 0.3638, 0.6745], ["O", 0.9773, 1.0, 0.6457], ["O", 0.3291, 0.6841, 0.9628], ["O", 0.9914, 0.1713, 0.9157], ["O", 0.9529, 0.7397, 0.709], ["O", 0.2768, 0.3383, 0.9077], ["O", 0.6123, 0.5779, 0.9083], ["O", 0.3242, 0.5637, 0.6967], ["O", 0.8354, 0.1501, 0.9626], ["Nb", 0.069, 0.08, 0.8246], ["La", 0.6706, 0.5123, 0.7954], ["O", 0.8719, 0.4815, 0.8142], ["O", 0.6567, 0.6808, 0.6956], ["La", 0.3777, 0.2849, 0.8652], ["La", 0.3305, 0.8423, 0.7533], ["La", 0.407, 0.8243, 0.6761], ["O", 0.9618, 0.4642, 0.6452], ["O", 0.1843, 0.338, 0.9601], ["O", 0.5205, 0.8984, 0.7214], ["O", 0.2395, 0.8119, 0.9091], ["O", 0.5263, 0.4817, 0.9614], ["O", 0.3928, 0.5046, 0.8566], ["La", 0.0013, 0.8299, 0.8947], ["Nb", 0.6885, 0.4965, 0.9346], ["La", 0.9032, 0.3396, 0.9309], ["O", 0.0665, 0.6936, 0.7556], ["O", 0.1072, 0.1843, 0.8593], ["O", 0.2275, 0.6808, 0.8568], ["Nb", 0.3488, 0.4786, 0.6652], ["La", 0.6341, 0.7075, 0.8664], ["O", 0.4867, 0.0052, 0.9607], ["O", 0.6813, 0.8495, 0.9598], ["O", 0.1499, 0.8163, 0.9611], ["O", 0.7548, 0.4744, 0.6937], ["O", 0.8254, 0.9267, 0.8303], ["Nb", 0.6694, 0.5622, 0.6721], ["O", 0.4623, 0.7448, 0.9005], ["O", 0.7166, 0.0639, 0.9116], ["O", 0.8287, 0.8973, 0.9011], ["Nb", 0.3117, 0.1776, 0.7743], ["O", 0.4266, 0.0113, 0.8708], ["O", 0.9771, 0.1824, 0.8131], ["O", 0.8555, 0.0167, 0.7012], ["O", 0.8712, 0.7583, 0.7926], ["O", 0.1886, 0.8004, 0.6449], ["O", 0.3035, 0.9477, 0.699], ["La", 0.9788, 0.8956, 0.7502], ["O", 0.1926, 0.3402, 0.6465], ["O", 0.5139, 0.8481, 0.8469], ["O", 0.6681, 0.3452, 0.648], ["O", 0.8095, 0.6455, 0.9591], ["Nb", 0.9162, 0.3288, 0.8069], ["O", 0.8503, 0.5274, 0.9129], ["O", 0.1919, 0.064, 0.908], ["La", 0.403, 0.5489, 0.9329], ["O", 0.0229, 0.5311, 0.9628], ["O", 0.5251, 0.5315, 0.6416], ["O", 0.9913, 0.019, 0.9575], ["Nb", 0.8063, 0.9951, 0.9358], ["Nb", 0.1827, 0.6828, 0.9424], ["O", 0.3581, 0.6359, 0.6431], ["O", 0.4365, 0.3723, 0.7675], ["O", 0.681, 0.3393, 0.958], ["O", 0.1059, 0.4578, 0.8179], ["La", 0.3509, 0.642, 0.8127], ["O", 0.8463, 0.1821, 0.6468], ["O", 0.3003, 0.83, 0.8032], ["O", 0.3502, 0.6484, 0.7632], ["O", 0.6696, 0.868, 0.647], ["O", 0.4587, 0.4087, 0.6875], ["O", 0.8183, 0.6729, 0.6462], ["O", 0.7527, 0.2033, 0.8307], ["La", 0.1081, 0.9012, 0.6728], ["O", 0.5036, 0.0199, 0.6477], ["O", 0.3024, 0.1272, 0.6479], ["O", 0.6679, 0.7187, 0.7607], ["La", 0.1591, 0.4327, 0.8712], ["O", 0.1254, 0.9962, 0.7907], ["Nb", 0.1594, 0.1824, 0.9334], ["La", 0.4733, 0.5729, 0.7367], ["La", 0.8379, 0.0966, 0.8677], ["O", 0.1538, 0.5325, 0.9161], ["O", 0.4284, 0.1003, 0.7748], ["La", 0.4299, 0.0952, 0.9265], ["O", 0.964, 0.4547, 0.7056], ["O", 0.2099, 0.116, 0.7406], ["O", 0.8643, 0.2865, 0.7692], ["O", 0.8559, 0.9904, 0.7667], ["O", 0.7128, 0.1966, 0.6943], ["O", 0.5712, 0.3188, 0.9024], ["O", 0.0787, 0.9342, 0.8473], ["La", 0.4721, 0.1763, 0.681], ["La", 0.7316, 0.0718, 0.7401], ["O", 0.9168, 0.332, 0.8784], ["Nb", 0.7222, 0.847, 0.7941], ["Nb", 0.3772, 0.8195, 0.8775], ["O", 0.6054, 0.9281, 0.7873], ["O", 0.8469, 0.6662, 0.8597]]}, "definitions": "The barrier for holes is the channel's valence edge less the insulator's, and that for electrons is the insulator's conduction edge less the channel's. By our own rule, the glass's valence edge passes over one filled level for every 20 anions, which in oxides usually puts it 0.2 to 0.7 eV under the highest, and with nitrogen can put it further. Its conduction edge passes over up to as many empty levels that are spread over fewer than ten atoms.", "run_times": ["r²SCAN and HSE06 on the channel's crystal (4 atoms): 11 s on 16 vCPUs (Intel Xeon).", "melt, quench and vibrations of the glass with PET-MAD, 6 runs (93 atoms): 1,767 to 1,867 s each on 4 vCPUs (AMD EPYC).", "r²SCAN relaxation of the glass in the DFT code, 6 runs (93 atoms): 108 to 1,068 s each on 16 vCPUs (AMD EPYC, Intel Xeon).", "levels of the glass in the DFT code, once with HSE06 and twice with dielectric-dependent PBE0, 6 runs (93 atoms): 224 to 519 s each on 16 vCPUs (AMD EPYC, Intel Xeon).", "melt and quench of the insulator on the channel with PET-MAD, 10 runs (276 atoms): 713 to 1,403 s each on 16 vCPUs (AMD EPYC, Intel Xeon).", "r²SCAN relaxation of the stack in the DFT code, 10 runs (366 atoms): 435 to 1,606 s each on 16 vCPUs (AMD EPYC, Intel Xeon)."]}